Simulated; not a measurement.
{"formula": "Sr6Ca2CoFe7O24", "space_group": "Cmm2", "property": "electric field gradients and quadrupole couplings", "method": {"name": "r²SCAN+U (U = 2.3 eV on Co and 2.5 eV on Fe)", "program": "dft", "known_error": "In our tests on 74 crystals, none a known magnet or with a U, 83 quadrupole couplings lay typically 10% from the measured ones, but small ones can be far off, and in four salts with nearly degenerate d orbitals Fe's Mössbauer splittings were mostly 1.6 to 3 times too large."}, "notes": ["The gradients are for atoms at rest. Vzz is the tensor's principal value of largest size. A coupling is the size of eQVzz/h, for the isotope's tabulated quadrupole moment Q (Stone, IAEA, INDC(NDS)-0833, 2021). A site's number counts its element's sites in the structure's order.", "The gradients are those of the magnetic state, whose order, uneven filling of the orbitals or slight distortion can give a site a gradient or an asymmetry that the structure's symmetry forbids. Where it makes a site's atoms differ, the largest is given. An NQR line leaves out the hyperfine field of that order, which would split it.", "The remaining notes are on the crystal's structure and ground state.", "r²SCAN+U can choose the wrong magnetic order, or give one to a crystal that really has none."], "caution": "Some of these results are doubtful; see the notes after them.", "structure": {"cell": {"a": 10.855, "b": 10.865, "c": 7.633}, "sites": [["Sr", "4d", 0.2502, 0, 0], ["Sr", "4d", 0.25, 0, 0.4964], ["Sr", "4e", 0, 0.2502, -0.0006], ["Ca", "4e", 0, 0.2512, 0.493], ["Co", "2a", 0, 0, 0.249], ["Fe", "2a", 0, 0, 0.7454], ["Fe", "2b", 0, 0.5, 0.2495], ["Fe", "2b", 0, 0.5, 0.7465], ["Fe", "4c", 0.25, 0.25, 0.2497], ["Fe", "4c", 0.25, 0.25, 0.7466], ["O", "2a", 0, 0, 0.0109], ["O", "2a", 0, 0, 0.4856], ["O", "2b", 0, 0.5, 0.4978], ["O", "2b", 0, 0.5, 0.9985], ["O", "4c", 0.25, 0.25, 0.5004], ["O", "4c", 0.25, 0.25, 0.9959], ["O", "8f", 0.1224, 0.124, 0.745], ["O", "8f", 0.1276, 0.1305, 0.2517], ["O", "8f", 0.1237, 0.3746, 0.2517], ["O", "8f", 0.1238, 0.3745, 0.7449]], "relaxed_in": "r²SCAN+U (U = 2.3 eV on Co and 2.5 eV on Fe)", "starting_structure": "a calculated one from the Materials Project"}, "values": {"sites": {"Sr1": {"Vzz_1e21_V_per_m2": -0.36, "asymmetry": 0.94, "isotope": "87Sr", "quadrupole_coupling_size_MHz": 2.69, "highest_NQR_line_MHz": 0.414}, "Sr2": {"Vzz_1e21_V_per_m2": -0.22, "asymmetry": 0.47, "isotope": "87Sr", "quadrupole_coupling_size_MHz": 1.59, "highest_NQR_line_MHz": 0.261}, "Sr3": {"Vzz_1e21_V_per_m2": -0.73, "asymmetry": 0.76, "isotope": "87Sr", "quadrupole_coupling_size_MHz": 5.35, "highest_NQR_line_MHz": 0.85}, "Ca": {"Vzz_1e21_V_per_m2": -0.37, "asymmetry": 0.49, "isotope": "43Ca", "quadrupole_coupling_size_MHz": 0.365, "highest_NQR_line_MHz": 0.076}, "Co": {"Vzz_1e21_V_per_m2": 11.9, "asymmetry": 0.03, "Vzz_axis": "along c (towards a neighbouring O)", "isotope": "59Co", "quadrupole_coupling_size_MHz": 121, "highest_NQR_line_MHz": 26.0}, "Fe1": {"Vzz_1e21_V_per_m2": 3.56, "asymmetry": 0.05}, "Fe2": {"Vzz_1e21_V_per_m2": null}, "Fe3": {"Vzz_1e21_V_per_m2": null}, "Fe4": {"Vzz_1e21_V_per_m2": -3.01, "asymmetry": 0.07}, "Fe5": {"Vzz_1e21_V_per_m2": -1.53, "asymmetry": 0.49}, "O1": {"Vzz_1e21_V_per_m2": 10.0, "asymmetry": 0.02, "isotope": "17O", "quadrupole_coupling_size_MHz": 6.22, "highest_NQR_line_MHz": 1.86}, "O2": {"Vzz_1e21_V_per_m2": 10.4, "asymmetry": 0.07, "isotope": "17O", "quadrupole_coupling_size_MHz": 6.46, "highest_NQR_line_MHz": 1.94}, "O3": {"Vzz_1e21_V_per_m2": 12.8, "asymmetry": 0.07, "isotope": "17O", "quadrupole_coupling_size_MHz": 7.93, "highest_NQR_line_MHz": 2.38}, "O4": {"Vzz_1e21_V_per_m2": 12.5, "asymmetry": 0.02, "isotope": "17O", "quadrupole_coupling_size_MHz": 7.73, "highest_NQR_line_MHz": 2.32}, "O5": {"Vzz_1e21_V_per_m2": 12.9, "asymmetry": 0.08, "isotope": "17O", "quadrupole_coupling_size_MHz": 7.96, "highest_NQR_line_MHz": 2.39}, "O6": {"Vzz_1e21_V_per_m2": 12.5, "asymmetry": 0.03, "isotope": "17O", "quadrupole_coupling_size_MHz": 7.76, "highest_NQR_line_MHz": 2.33}, "O7": {"Vzz_1e21_V_per_m2": 11.8, "asymmetry": 0.13, "isotope": "17O", "quadrupole_coupling_size_MHz": 7.33, "highest_NQR_line_MHz": 2.19}, "O8": {"Vzz_1e21_V_per_m2": 12.8, "asymmetry": 0.06, "isotope": "17O", "quadrupole_coupling_size_MHz": 7.92, "highest_NQR_line_MHz": 2.37}, "O9": {"Vzz_1e21_V_per_m2": 13.1, "asymmetry": 0.09, "isotope": "17O", "quadrupole_coupling_size_MHz": 8.09, "highest_NQR_line_MHz": 2.42}, "O10": {"Vzz_1e21_V_per_m2": 12.6, "asymmetry": 0.05, "isotope": "17O", "quadrupole_coupling_size_MHz": 7.82, "highest_NQR_line_MHz": 2.35}}}, "ground_state": {"method": "r²SCAN+U", "program": "dft", "energy_above_hull_meV_per_atom": 27, "magnetic_order": "ferromagnetic"}, "notes_on_the_results": {"notes": ["In 10²¹ V/m², Vzz comes out as +0.1 (asymmetry 0.05) at Fe2 and −0.21 (asymmetry 0.77) at Fe3. That isn't given as a value, since it changes much with the k-points.", "By Löwdin's projections, Co's d orbitals hold 6.91 electrons, and dxy + dx²−y² − (dxz + dyz)/2 − dz² is +0.64, with z along the axis of Vzz. These counts move charge from anions to cations, so they compare only between sites with like neighbours, and to about 0.03 electron. A positive imbalance makes Vzz more positive, but uneven p orbitals, which aren't counted, often outweigh it.", "At Sr1, Sr2, Sr3, Ca, Fe1, Fe4, Fe5, O1, O2, O3, O4, O5, O6, O7, O8, O9 and O10, a coarser mesh of k-points may change the gradient by up to a quarter, or by 0.04 × 10²¹ V/m² where it is small.", "Where the asymmetry is near 1, Vzz's sign and axis say little.", "The remaining notes are on the crystal's structure and ground state.", "The electrons with a U may settle in several states, and this is the lowest that a search found in this cell.", "The crystal comes out as a metal with its U, which suits insulators: a U favours moments, and an order of charges or orbitals that would open a gap can be missed."]}, "run_times": {"this_property": ["r²SCAN+U single point with electric field gradients, 2 runs (40 atoms, spin-polarised): 4.2 min (128 k-points) and 7.2 min (240 k-points) on 16 vCPUs (Intel Xeon).", "r²SCAN+U single point (40 atoms, 200 k-points, spin-polarised): 5.6 min on 16 vCPUs (Intel Xeon).", "Together these used 4.5 vCPU-hours."]}}